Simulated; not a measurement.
{"formula": "Ca2Si", "space_group": "Pnma", "property": "Bader charges", "method": {"name": "r²SCAN, with Bader's analysis of the density", "program": "our DFT code", "known_error": "In our tests on over 100 crystals, our DFT code's and VASP's mean charges of an element differed by 0.01 e in the median, and by about 0.3 e at most, in perchlorates, where our DFT code's match a calculation with all the electrons."}, "notes": ["Sites are numbered by element in the order of the structure's list, and are given only where an element's atoms differ by 0.05 e or more.", "A Bader charge is not an oxidation state: in a salt it's usually smaller, and in an alloy it also counts how the atoms share the space.", "Our own script averages the atoms' charges, and gives any maximum of the density on a bond between two like atoms of a non-metal or metalloid to those atoms."], "values": {"mean_charges_e": {"Ca": 1.31, "Si": -2.63}, "charges_of_unlike_sites_e": {"Ca1": 1.34, "Ca2": 1.29}, "mean_basin_volumes_Å3": {"Ca": 16.3, "Si": 50.1}}, "structure": {"cell": {"a": 7.617, "b": 4.815, "c": 9.011}, "sites": [["Ca", "4c", 0.0192, 0.25, 0.1776], ["Ca", "4c", 0.1538, 0.25, 0.575], ["Si", "4c", 0.2533, 0.25, 0.8957]], "relaxed_in": "r²SCAN", "starting_structure": "a calculated one from the Materials Project"}, "ground_state": {"method": "r²SCAN", "program": "our DFT code", "energy_above_hull_meV_per_atom": 0, "magnetic_order": "none"}, "notes_on_the_results": {"notes": ["The remaining notes are on the crystal's structure and ground state.", "At its size, the gap in r²SCAN is typically 20 to 40% too narrow, by our tests, and can be under half the real one."]}, "run_times": {"this_property": ["Our DFT code, r²SCAN single point with Bader charges (12 atoms, 120 k-points): 22 s on 4 vCPUs (AMD EPYC)."]}}